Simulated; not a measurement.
{"formula": "In5Bi6", "space_group": "Immm", "property": "plasma frequency and Fermi velocity", "method": {"name": "r²SCAN+rVV10", "program": "The DFT code and BoltzTraP2 26.3.1", "known_error": "In our tests on 28 metals, its plasma frequencies missed the measured ones by 13% in the median and were mostly too high, most of all in the magnets Fe and FeSn, at 1.7 and 2.6 times the measured."}, "notes": ["BoltzTraP2 interpolated the bands from 2002 irreducible k-points. The sums over the Fermi surface are at 300 K, without spin–orbit coupling. The plasma frequency is Drude's, unscreened. All electrons are taken to have one mean free path λ, which isn't calculated. Correlations that make electrons heavier are left out."], "structure": {"cell": {"a": 4.288, "b": 9.027, "c": 17.01}, "sites": [["In", "2a", 0, 0, 0], ["In", "4i", 0, 0, 0.2784], ["In", "4j", 0.5, 0, 0.1376], ["Bi", "4h", 0, 0.1697, 0.5], ["Bi", "8l", 0, 0.2812, 0.1421]], "relaxed_in": "r²SCAN+rVV10", "starting_structure": "a calculated one from the Alexandria database"}, "values": {"plasma_frequency_eV": 5.11, "rms_fermi_velocity_1e5_m_per_s": 8.3, "resistivity_times_mean_free_path_1e-16_ohm_m2": 16.5, "lowest_plasma_frequency_eV": 4.73, "highest_plasma_frequency_eV": 5.65, "resistivity_times_mean_free_path_along_best_axis_1e-16_ohm_m2": 13.9, "resistivity_times_mean_free_path_along_worst_axis_1e-16_ohm_m2": 19.3}, "ground_state": {"method": "r²SCAN+rVV10", "program": "dft", "energy_above_hull_meV_per_atom": 97, "magnetic_order": "none"}, "notes_on_the_results": {"notes": ["The plasma frequency is 5.65 eV along a, 4.91 along b and 4.73 along c, with a root mean square of 5.11. On their own k-mesh, these sums have 0.43 states per eV and atom at the Fermi level.", "The resistivity times λ is 13.9 × 10⁻¹⁶ Ω m² along a, 17.2 along b and 19.3 along c, with a harmonic mean of 16.5.", "The remaining notes are on the crystal's structure and ground state.", "The crystal's relaxation began in space group C2/m with 11 atoms in the primitive cell, and ended within 0.03 Å of the higher symmetry of space group Immm."]}, "run_times": {"this_property": ["r²SCAN+rVV10 single point with band energies, 10 runs (11 atoms, 135 k-points): from 12 s (bands at 48 k-points) to 47 s (bands at 1,001 k-points) on 16 vCPUs (AMD EPYC), summing to 4.8 min.", "BoltzTraP2, band interpolation and Boltzmann transport, 5 runs (11 atoms): from 7 s (7 bands, 48 irreducible k-points) to 31 s (9 bands, 2,002 irreducible k-points) on 4 vCPUs (AMD EPYC), summing to 64 s.", "Together these used 82 vCPU-minutes."]}}